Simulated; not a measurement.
{"formula": "MgSeO4", "space_group": "Pnma", "property": "point defect", "of": {"defect": "interstitial Mg"}, "method": {"name": "r²SCAN supercell at one k-point, searched from several starting structures in PBEsol, corrected for its size, and set against HSE06's band edges", "program": "VASP 6.6.1, with our DFT code for the band edges and the permittivity, and pydefect 0.10.1 for the correction"}, "notes": ["Charges from +2 to 0 were calculated, in a supercell of 96 atoms whose images lie 11.3 Å apart. There, at one mean-value k-point, away from Γ, VASP relaxed eight defect structures with PBEsol, and then, with r²SCAN, the best at each charge that the defect held. A relaxation stops, often at its first step in the second functional, once it is predicted to gain under 4 meV more in the first or 8 meV in the second, and that gain is counted. One that runs out of steps may have up to 50 meV left. The size correction (after Kumagai and Oba) uses a static permittivity of 7.2 to 8.5 by axis.", "Only its likeliest places were calculated, so a lower one may have been missed. Only the nearest neighbours are listed, so longer bonds may be left out. HSE06 often makes so wide a gap too narrow, by a few tenths of an eV or, in the widest, by over 2 eV, so levels may lie further from one edge or both than is given, and one just inside the true gap may be missed. The edges' error also passes into the formation energies of charged states, and of those with a shallow or localised carrier.", "The remaining notes are on the crystal's structure and ground state.", "The gap in r²SCAN is typically 20 to 30% too narrow, by our tests."], "caution": "Some of these results are doubtful; see the notes after them.", "values": {"host_band_gap_eV": 5.63, "stable_charges": [2, 1, 0], "further_charges_may_be_stable": true, "transition_levels": [{"charges": "+2/+1", "above_valence_band_eV": 3.11, "below_conduction_band_eV": 2.51}, {"charges": "+1/0", "above_valence_band_eV": 3.6, "below_conduction_band_eV": 2.03}], "formation_energy_with_fermi_level_at_valence_band_top_eV": {"+2": -3.85, "+1": -0.74, "0": 2.85}, "formation_energy_with_fermi_level_in_mid_gap_eV": 1.77, "growth_for_these_energies": {"chemical_potentials_from_elements_at_0_K_eV": {"Mg": -5.51}, "in_equilibrium_with": ["solid MgSeO₃ (structure by analogy)", "solid MgO from the Materials Project"]}, "opposite_growth": {"chemical_potentials_from_elements_at_0_K_eV": {"Mg": -6.15}, "in_equilibrium_with": ["solid MgSeO₃ (structure by analogy)", "solid MgSe₂O₅ from the Materials Project"], "adds_to_formation_energy_eV": 0.64}, "unpaired_electrons": {"+2": 0, "+1": 1, "0": 0}, "capture_of_a_carrier": {"charge_before": 1, "captures": "hole", "zero_phonon_line_eV": 3.11, "relaxation_energy_eV": 2.03, "mean_phonon_energy_meV": 47, "huang_rhys_factor": 43.0, "classical_barrier_to_nonradiative_capture_eV": 0.14, "emission_peak_if_radiative_eV": 1.08, "emission_width_at_300_K_eV": 0.86}}, "structure": {"cell": {"a": 9.035, "b": 6.712, "c": 4.918}, "sites": [["Mg", "4a", 0, 0, 0], ["Se", "4c", 0.1808, 0.25, 0.4756], ["O", "4c", 0.1219, 0.25, 0.7941], ["O", "4c", 0.3644, 0.25, 0.4444], ["O", "8d", 0.1247, 0.0467, 0.3281]], "relaxed_in": "r²SCAN", "starting_structure": "a calculated one from the Materials Project"}, "ground_state": {"method": "r²SCAN", "program": "our DFT code", "energy_above_hull_meV_per_atom": 0, "magnetic_order": "none"}, "notes_on_the_results": {"notes": ["Aligned by the mean electrostatic potential, HSE06's valence-band top lies 0.87 eV below r²SCAN's, and its conduction-band bottom 0.48 eV above r²SCAN's, whose gap is 4.27 eV with the supercell's settings. Unless it is said below, a deep level stays put while those edges move, so its depth changes by that edge's shift.", "At a charge of +2, it has 6 O at 2.03 to 2.35 Å. At a charge of +1, with one unpaired electron and 84% of the atoms' spin on two O and one Se, it has 5 O at 1.96 to 2.38 Å. At a charge of 0, it has 6 O at 1.93 to 2.29 Å.", "By these energies the crystal can't form from O₂ at 1000 K and 1 bar (−1.10 eV for O), so the growth that needs the least of that gas is taken, whether or not it is the best. From its element at 0 K, whatever else that would form, it costs 5.51 eV less.", "At a charge of +1 the defect can capture a hole from the valence-band top, which frees 3.11 eV. The atoms then move, by 4.0 amu^½ Å in mass-weighted distance, and give 2.03 eV to phonons, so the emission peaks at 1.08 eV. Of that relaxation, 0.34 eV is the correction for the cell's size, mostly for the ions' polarisation beyond it. The motion and its forces are only those within the cell. By the forces that set off that motion, the phonons' mean energy is 47 meV, and so the Huang–Rhys factor is 43. That makes the band 0.73 eV wide at half its height in the cold, and 0.86 eV at 300 K. The two states' parabolas cross 0.14 eV up, which is the classical barrier to capture without light. Any error in HSE06's gap passes into these energies. Stiff modes rule the phonons' mean energy, so the Huang–Rhys factor is a lower bound. The hole is taken from its band's edge, though by this method it first traps itself in this crystal, by 0.91 eV, which would lower the zero-phonon line by as much. In our tests in GaN, this method's emission peaks were 0.15 to 0.9 eV too low.", "No run was made at a negative charge, since the search stops where PBEsol shows no level of the defect's own for more electrons, so such a state isn't ruled out.", "With the Fermi level less than 1.93 eV above the valence-band top its energy is below zero, so it would form until it had pushed the Fermi level back.", "Another form of this crystal is 2 meV per atom lower, so this one may be unstable to a distortion that this supercell can't hold."], "on_the_method": {"known_error": "This sort of defect wasn't checked systematically, but donors' levels deeper than 0.1 eV were 0.4 eV from measured ones on average, and anion vacancies' 0.6 eV; formation energies were 0.5 eV off for Schottky and Frenkel pairs, nearly all in halides, and a like calculation of neutral oxygen vacancies was 0.8 eV off."}}, "run_times": {"this_property": ["Our DFT code, r²SCAN single point (24 atoms, 36 k-points): 13 s on 4 vCPUs (AMD EPYC).", "Our DFT code, HSE06 single point with band energies (24 atoms, 16 k-points, bands at 2 k-points): 80 s on 16 vCPUs (AMD EPYC).", "Our DFT code, r²SCAN single point with band energies (24 atoms, 90 k-points, bands at 4 k-points): 21 s on 4 vCPUs (AMD EPYC).", "Our DFT code, r²SCAN DFPT Γ-point phonons, permittivity and Born charges with their ground state (24 atoms, 36 k-points, further k-points of its own for the field's response): 57 s on 16 vCPUs (AMD EPYC).", "pydefect, finite-size charge corrections, 10 runs: 2 to 4 s each on 4 vCPUs (AMD EPYC), summing to 29 s.", "Its runs, timed or not, include those on the perfect crystal, and any on an element, but not those behind its hull of competing phases."]}}